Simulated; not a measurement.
{"conductor": "Mo (bcc)", "boundary": "Σ3 (112)[1-10] symmetric tilt boundary (the coherent twin)", "disorientation_deg": 60.0, "guest": "Sn", "series": ["The resistance that guests add to the Σ3 (112)[1-10] symmetric tilt boundary of Mo (bcc)", "The resistance that Sn adds to conductors' grain boundaries"], "method": "Landauer transmission at zero bias between two semi-infinite perfect crystals, from plane-wave PAW DFT in our DFT code, in r²SCAN, PBEsol and LAK (the meta-GGA of Lebeda, Aschebrock and Kümmel), all on one structure. The junction's potential comes from a slab of 39 atoms, with about 15 Å or more of each crystal, k-points that span 38 Å or more, a Gaussian smearing of 0.1 eV and no search for lower electronic states. Each crystal's potential comes from a bulk run of its own. The plane waves fade out smoothly around 450 eV in r²SCAN, 300 eV in PBEsol and 570 eV in LAK. The conductance per area, G, is averaged over the electrons' energies at 300 K, with the atoms at rest, and is summed over 1,899 inequivalent k-points in r²SCAN, which the program refined. With G₁ and G₂ the perfect crystals' ballistic conductances, the specific resistance is 1/G − (1/G₁ + 1/G₂)/2, a formula that takes the arriving electrons' directions to be randomised. 1 fΩ m² is 10⁻¹⁵ Ω m². Those sizes and methods are of the cell with 8.22 guests per nm². The clean boundary has the same cutoffs, in its own repeat.", "structure_found_by": "The clean boundary is flat, ordered and at 0 K. 3,682 trials on interatomic potentials, ranked by the learned potential PET-MAD, proposed its forms. r²SCAN relaxed the best in a periodic bicrystal, whose boundaries are about 13 Å apart, and this is the lowest that ended soundly, or the simplest that ties with it. It was then set between two perfect crystals at r²SCAN's lattice, which were held at the offset of that bicrystal's grains, and r²SCAN relaxed the 19 Å between them again, in a slab with about 7 Å or more of each. At 1.37 guests per nm², a learned potential proposed the guest's sites, r²SCAN relaxed 3 of them, and the lowest sound one was taken. Each denser cell starts from that site in a smaller repeat, with no new search, so it needn't be the lowest form at its coverage, and whether it would form wasn't calculated. Every cell was relaxed as a bicrystal with guests at one of its two boundaries, whose grains could part and slide, and then between perfect crystals as the clean one was. The guests are an ordered array, and not a random one. The dilute guest had no moment over 0.1 μB, so no cell has spin.", "tests": "On 15 ordered grain boundaries in 11 conductors, 25 Å of each crystal in the slab changed the resistance by at most 0.5%. Relaxing a region about 10 Å thicker around each of those boundaries changed its resistance by at most 2%. As a second code, SIESTA with TBtrans repeated 200 of our smaller ordered boundaries in PBEsol, on the same structures and by the same formula. Of those, 95 had a guest, and 183 were drawn at random. It gave no result on 2 more. Our DFT code's whole resistance differed from SIESTA's by a median 1.3%, and by at most 20%. In seven null tests, in which the guest was the host's own atom in a shaken supercell, the resistance came within 1.5% of the clean boundary's, and our margin for a real change is twice that. Without the refined run, what the guests add in the main method moved by a median 0.2% of the clean boundary's resistance, and by at most 3%, in 51 cells of 19 cases. A null test at copper's coherent twin was then 3.6% off, so without that run the margin is 7% at a boundary that reflects under a tenth.", "lab_check": "We found no usable measurement of what a known amount of an impurity adds to a boundary's resistance. On elemental metals' clean boundaries this method missed its lab check, as in earlier studies, since real polycrystals resisted up to several times as much.", "the_dilute_site": {"about": "In r²SCAN, PBEsol and RPBE, on r²SCAN's structures, scaled to each method's lattice, at a fixed length and at 0 K. A negative energy favours the boundary over the guest's lowest site in the bulk. In 20 tests, twice the area moved such an energy by about 0.04 eV on average (3 to 6% of the mean size), and by 0.2 eV at most. The lab check above isn't of these energies.", "sort": "in place of Mo", "distance_from_the_boundary's_plane_A": 0.0, "segregation_energy_eV": {"r²SCAN": -0.26, "PBEsol": -0.24, "RPBE": -0.25}}, "by_coverage": [{"guests_per_nm2": 1.37, "guests'_spacing_along_their_rows_and_between_those_A": [8.9, 8.2], "doubts": ["Some of these results are doubtful; see the notes after them."], "results": {"r²SCAN": {"specific_resistance_fOhm_m2": 0.839, "conductance_per_fOhm_m2": 0.5979, "perfect_crystal's_ballistic_conductance_per_fOhm_m2": 1.2, "percent_of_channels_reflected": 50.2, "program's_estimate_of_the_k_sum's_error_in_the_conductance_percent": 0.9}, "PBEsol": {"specific_resistance_fOhm_m2": 0.806, "conductance_per_fOhm_m2": 0.6204, "perfect_crystal's_ballistic_conductance_per_fOhm_m2": 1.24, "percent_of_channels_reflected": 50.0, "program's_estimate_of_the_k_sum's_error_in_the_conductance_percent": 0.8}, "LAK": {"specific_resistance_fOhm_m2": 0.877, "conductance_per_fOhm_m2": 0.573, "perfect_crystal's_ballistic_conductance_per_fOhm_m2": 1.15, "percent_of_channels_reflected": 50.3, "program's_estimate_of_the_k_sum's_error_in_the_conductance_percent": 0.8}}, "clean_boundary's_specific_resistance_fOhm_m2": {"r²SCAN": 0.66, "PBEsol": 0.648, "LAK": 0.676}, "added_resistance_fOhm_m2": {"r²SCAN": 0.179, "PBEsol": 0.158, "LAK": 0.201}, "added_as_percent_of_the_clean": {"r²SCAN": 27, "PBEsol": 24, "LAK": 30}, "agreement": "All 3 methods with a value have it raise the resistance, by 24% to 30%.", "in_r²SCAN": {"guest's_neighbours_within_1.25_times_its_shortest_bonds_A": {"Mo": [2.8, 2.81, 2.81, 2.84, 2.84, 2.85, 2.85, 2.85, 3.13, 3.13, 3.13, 3.13, 3.24, 3.24]}, "widening_over_the_clean_boundary_A": 0.04, "grains'_slide_from_the_start_A": 0.0, "largest_change_in_a_distance_under_3.5_A_from_the_start_A": 0.02, "guest's_Bader_charge_e": -0.24}, "notes_on_the_results": {"doubts": ["In r²SCAN and PBEsol and LAK this cell or the clean one lacks the second, refined self-consistent run, so their difference is less sure.", "In the transmission's longer slab r²SCAN leaves a force of 0.11 eV/Å on a relaxed atom."]}}, {"guests_per_nm2": 2.74, "guests'_spacing_along_their_rows_and_between_those_A": [5.2, 7.0], "doubts": ["Some of these results are doubtful; see the notes after them."], "results": {"r²SCAN": {"specific_resistance_fOhm_m2": 0.887, "conductance_per_fOhm_m2": 0.581, "perfect_crystal's_ballistic_conductance_per_fOhm_m2": 1.2, "percent_of_channels_reflected": 51.6, "program's_estimate_of_the_k_sum's_error_in_the_conductance_percent": 0.7}, "PBEsol": {"specific_resistance_fOhm_m2": 0.847, "conductance_per_fOhm_m2": 0.6045, "perfect_crystal's_ballistic_conductance_per_fOhm_m2": 1.24, "percent_of_channels_reflected": 51.2, "program's_estimate_of_the_k_sum's_error_in_the_conductance_percent": 0.8}, "LAK": {"specific_resistance_fOhm_m2": 0.939, "conductance_per_fOhm_m2": 0.5537, "perfect_crystal's_ballistic_conductance_per_fOhm_m2": 1.15, "percent_of_channels_reflected": 52.0, "program's_estimate_of_the_k_sum's_error_in_the_conductance_percent": 0.7}}, "clean_boundary's_specific_resistance_fOhm_m2": {"r²SCAN": 0.66, "PBEsol": 0.648, "LAK": 0.676}, "added_resistance_fOhm_m2": {"r²SCAN": 0.227, "PBEsol": 0.199, "LAK": 0.263}, "added_as_percent_of_the_clean": {"r²SCAN": 34, "PBEsol": 31, "LAK": 39}, "agreement": "All 3 methods with a value have it raise the resistance, by 31% to 39%.", "in_r²SCAN": {"guest's_neighbours_within_1.25_times_its_shortest_bonds_A": {"Mo": [2.79, 2.81, 2.82, 2.83, 2.84, 2.84, 2.85, 2.85, 3.09, 3.11, 3.11, 3.14, 3.24, 3.27]}, "widening_over_the_clean_boundary_A": 0.08, "grains'_slide_from_the_start_A": 0.04, "largest_change_in_a_distance_under_3.5_A_from_the_start_A": 0.35, "guest's_Bader_charge_e": -0.22}, "notes_on_the_results": {"doubts": ["In r²SCAN and PBEsol and LAK this cell or the clean one lacks the second, refined self-consistent run, so their difference is less sure.", "In the transmission's longer slab r²SCAN leaves a force of 0.12 eV/Å on a relaxed atom."]}}, {"guests_per_nm2": 8.22, "guests'_spacing_along_their_rows_and_between_those_A": [2.7, 4.5], "doubts": ["Some of these results are doubtful; see the notes after them."], "results": {"r²SCAN": {"specific_resistance_fOhm_m2": 1.2, "conductance_per_fOhm_m2": 0.4906, "perfect_crystal's_ballistic_conductance_per_fOhm_m2": 1.2, "percent_of_channels_reflected": 59.1, "program's_estimate_of_the_k_sum's_error_in_the_conductance_percent": 0.7}, "PBEsol": {"specific_resistance_fOhm_m2": 1.15, "conductance_per_fOhm_m2": 0.5114, "perfect_crystal's_ballistic_conductance_per_fOhm_m2": 1.24, "percent_of_channels_reflected": 58.8, "program's_estimate_of_the_k_sum's_error_in_the_conductance_percent": 0.7}, "LAK": {"specific_resistance_fOhm_m2": 1.25, "conductance_per_fOhm_m2": 0.4712, "perfect_crystal's_ballistic_conductance_per_fOhm_m2": 1.15, "percent_of_channels_reflected": 59.1, "program's_estimate_of_the_k_sum's_error_in_the_conductance_percent": 0.7}}, "clean_boundary's_specific_resistance_fOhm_m2": {"r²SCAN": 0.66, "PBEsol": 0.648, "LAK": 0.676}, "added_resistance_fOhm_m2": {"r²SCAN": 0.544, "PBEsol": 0.501, "LAK": 0.578}, "added_as_percent_of_the_clean": {"r²SCAN": 82, "PBEsol": 77, "LAK": 86}, "agreement": "All 3 methods with a value have it raise the resistance, by 77% to 86%.", "in_r²SCAN": {"guest's_neighbours_within_1.25_times_its_shortest_bonds_A": {"Sn": [2.73, 2.73], "Mo": [2.8, 2.82, 2.82, 2.85, 2.89, 2.89, 3.12, 3.12, 3.17, 3.17, 3.29]}, "widening_over_the_clean_boundary_A": 0.22, "grains'_slide_from_the_start_A": 0.71, "largest_change_in_a_distance_under_3.5_A_from_the_start_A": 0.49, "guest's_Bader_charge_e": -0.18}, "notes_on_the_results": {"doubts": ["From its start at the searched site the grains slid by 0.7 Å, and neighbours' distances changed by up to 0.5 Å. So the boundary has changed its form, and the added resistance includes that.", "In r²SCAN and PBEsol and LAK this cell or the clean one lacks the second, refined self-consistent run, so their difference is less sure.", "In the transmission's longer slab r²SCAN leaves a force of 0.12 eV/Å on a relaxed atom."]}}], "the_boundary": {"about": "In r²SCAN, for the clean boundary in the periodic bicrystal. A bond joins atoms within 3.8 Å. An atom is disturbed if its neighbours lie, as a root mean square, over a tenth of the shortest bond from their places in either grain.", "lattice_constants_A": [3.151, 3.151, 3.151], "energy_J_m2": 0.627, "excess_volume_A3_per_A2": 0.07, "repeat's_area_A2": 12.2, "the_boundary's_plane_is": "a mirror", "disturbed_atoms_per_nm2": 24.7, "net_bonds_missing_per_nm2": 8.2, "shortest_distances_A": {"bicrystal": {"Mo–Mo": 2.69}, "bulk": {"Mo–Mo": 2.73}}}, "structure_at_8.22_guests_per_nm2": {"guest's_place_among_the_atoms_between_counted_from_0": 7, "repeat_in_the_plane_A": [[4.4559, 0.0, 0.0], [0.0, 2.7287, 0.0]], "lower_crystal": {"fills_the_heights_below_A": 3.247, "vectors_A": [[0.0, 2.7287, 0.0], [-4.4559, 0.0, 0.0], [2.2279, -0.9096, 1.2863]], "atoms_A": [["Mo", -0.006, 1.394, 6.462]]}, "atoms_between_A": [["Mo", 4.45, 0.492, 3.885], ["Mo", 2.222, 2.298, 5.177], ["Mo", 4.45, 1.395, 6.457], ["Mo", 2.222, 0.476, 7.755], ["Mo", 4.45, 2.311, 9.023], ["Mo", 2.222, 1.374, 10.289], ["Mo", 4.45, 0.461, 11.618], ["Sn", 2.223, 1.574, 13.078], ["Mo", -0.005, 2.556, 14.495], ["Mo", 2.223, 0.699, 15.795], ["Mo", -0.005, 1.623, 17.071], ["Mo", 2.223, 2.515, 18.33], ["Mo", -0.005, 0.702, 19.628], ["Mo", 2.223, 1.598, 20.913], ["Mo", -0.005, 2.517, 22.205]], "upper_crystal": {"fills_the_heights_above_A": 22.841, "vectors_A": [[0.0, -2.7287, 0.0], [4.4559, 0.0, 0.0], [-2.2279, 0.9096, 1.2863]], "atoms_A": [["Mo", -0.005, 0.686, 19.625]]}}, "run_times": ["r²SCAN relaxation between two leads, in our DFT code, 2 runs (25 atoms): 26 to 99 s each on 16 vCPUs (AMD EPYC, Intel Xeon).", "r²SCAN relaxation of a bicrystal and its third vector, in our DFT code (120 atoms): 108 s on 32 vCPUs (Intel Xeon).", "r²SCAN relaxation of a bicrystal and its third vector, in our DFT code (120 atoms): 13 s on one H200.", "r²SCAN relaxation between two leads, in our DFT code, 2 runs (75 to 150 atoms): 71 to 475 s each on 32 vCPUs (AMD EPYC, AMD EPYC 9755).", "r²SCAN transmission in our DFT code, 2 runs (117 to 234 atoms): 3,157 to 4,377 s each on 32 vCPUs (AMD EPYC, AMD EPYC 9755).", "PBEsol transmission in our DFT code, 2 runs (117 to 234 atoms): 1,353 to 7,329 s each on 32 vCPUs (AMD EPYC 9755, Intel Xeon).", "transmission in our DFT code, with no result as it passed its time limit: 36,004 s on 32 vCPUs (Intel Xeon).", "LAK transmission in our DFT code (234 atoms): 516 s on one H100.", "r²SCAN transmission in our DFT code, 2 runs (39 atoms): 215 to 915 s each on 16 vCPUs (AMD EPYC, Intel Xeon 6975P-C).", "PBEsol transmission in our DFT code, 2 runs (39 atoms): 311 to 753 s each on 16 vCPUs (AMD EPYC, Intel Xeon Platinum 8488C).", "LAK transmission in our DFT code, 2 runs (39 atoms): 343 to 1,265 s each on 16 vCPUs (AMD EPYC, Intel Xeon 6975P-C).", "r²SCAN relaxation of a bicrystal and its third vector, in our DFT code, 4 runs (20 to 60 atoms): 15 to 190 s each on 16 vCPUs (AMD EPYC, Intel Xeon 6975P-C).", "LAK transmission in our DFT code (117 atoms): 2,742 s on 32 vCPUs (Intel Xeon)."]}